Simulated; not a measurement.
{"formula": "Y3AuO6", "space_group": "P-1", "property": "lattice thermal conductivity", "of": {"temperature_K": 600}, "method": {"name": "the phonons' Boltzmann equation with three-phonon, four-phonon and isotope scattering, and wave-like tunnelling between branches, on forces from r²SCAN", "program": "The DFT code, phono3py 4.13 and FourPhonon 1.3, with our own scripts for the force constants", "known_error": "In our test of r²SCAN near 300 K on 7 crystals with such strongly damped phonons, it was typically a factor of 1.4 from the measured value, and mostly too low."}, "notes": ["The crystal is taken as perfectly ordered, and any mixing of its elements on one kind of site, as in a solid solution, would usually lower the conductivity, and greatly if their masses differ widely.", "The conductivity is a mean over directions, for the perfect lattice as it is at 0 K, whether or not that survives to this temperature.", "The force constants were fitted to the forces in 142 randomly displaced supercells, with Born charges found by perturbation theory with r²SCAN.", "The strongest bonds set the cubic forces' share, which says little of a loosely held atom.", "The carriers' medians are weighted by the heat that each mode carries, and that of the free path needn't be the product of the other two. These medians follow whichever modes still carry the heat, so more scattering can raise them.", "Branches are counted from the lowest at each wavevector.", "The phonons' mesh has 945 wavevectors, and a listed mode's share of the heat is that of all its equivalent wavevectors together. The modes nearest Γ also stand for the longer waves that the mesh misses, so their shares, and those of the lowest frequencies, depend on the mesh.", "Tunnelling between branches is in the conductivity, and is left out of the shares of the heat and of the medians.", "An element's sites are numbered in the order in which the structure lists them.", "Wavevectors q are in the reciprocal axes of the conventional cell.", "The values leave out spin–orbit coupling.", "The remaining notes are on the crystal's structure and ground state.", "In our tests on compounds of Rh, Ir, Pd, Pt or Au with oxygen or a halogen, the gap in r²SCAN was typically 30 to 50% narrower than HSE06's, which may itself be too wide."], "caution": "Some of these results are doubtful; see the notes after them.", "structure": {"cell": {"a": 3.579, "b": 5.53, "c": 7.017, "alpha": 90.02, "beta": 102.73, "gamma": 91.22}, "sites": [["Y", "1a", 0, 0, 0], ["Y", "2i", 0.3888, 0.4694, 0.7357], ["Au", "1b", 0, 0, 0.5], ["O", "2i", 0.1274, 0.7985, 0.2879], ["O", "2i", 0.1641, 0.3135, 0.3931], ["O", "2i", 0.478, 0.7439, 0.9716]], "relaxed_in": "r²SCAN", "starting_structure": "a guess, made by putting other elements into another crystal's structure, and relaxing or resizing it with learned potentials"}, "values": {"conductivity_W_per_m_K": 4.5, "conductivity_by_axis_W_per_m_K": {"a": 4.7, "b": 5.1, "c": 3.7}, "principal_conductivities_W_per_m_K": [3.5, 4.5, 5.4], "isotopically_pure_conductivity_W_per_m_K": 4.5, "conductivity_in_100_nm_grains_W_per_m_K": 3.1, "conductivity_by_axis_within_one_100_nm_grain_W_per_m_K": {"a": 3.2, "b": 3.5, "c": 2.7}, "frequency_below_which_heat_is_carried_in_100_nm_grains_cm-1": {"50%": 79, "90%": 312}, "percent_of_heat_by_the_lowest_three_branches_in_100_nm_grains": 63, "lattice_thermal_diffusivity_mm2_per_s": 1.6, "isochoric_heat_capacity_MJ_per_m3_K": 2.87, "heat_carriers": {"median_free_path_nm": 37, "median_speed_km_per_s": 3.1, "median_lifetime_ps": 10, "percent_of_heat_capacity_that_carries_half_the_heat": 0.42}, "frequency_below_which_heat_is_carried_cm-1": {"50%": 56, "90%": 203}, "percent_of_heat_by_frequency_cm-1": {"0 to 50": 43, "50 to 100": 31, "100 to 150": 10, "150 to 200": 5, "200 to 250": 2, "250 to 300": 1, "300 to 350": 1, "350 to 400": 1, "over 400": 4}, "percent_of_heat_by_branch": {"1": 18, "2": 30, "3": 27, "4": 4, "5": 3, "6": 2, "7 to 30": 16}, "modes_that_carry_the_most_heat": [{"branch": 3, "at": "q = (0, 1/9, 0)", "equivalent_wavevectors": 2, "frequency_cm-1": 47, "speed_km_per_s": 6.8, "lifetime_ps": 35, "percent_of_heat": 4.9}, {"branch": 3, "at": "q = (1/15, 0, 0)", "equivalent_wavevectors": 2, "frequency_cm-1": 36, "speed_km_per_s": 5.5, "lifetime_ps": 45, "percent_of_heat": 3.7}, {"branch": 2, "at": "q = (0, 0, 1/7)", "equivalent_wavevectors": 2, "frequency_cm-1": 23, "speed_km_per_s": 3.5, "lifetime_ps": 55, "percent_of_heat": 2.1}, {"branch": 2, "at": "q = (1/15, 0, 0)", "equivalent_wavevectors": 2, "frequency_cm-1": 22, "speed_km_per_s": 3.6, "lifetime_ps": 57, "percent_of_heat": 2.0}, {"branch": 1, "at": "q = (0, 1/9, 0)", "equivalent_wavevectors": 2, "frequency_cm-1": 19, "speed_km_per_s": 2.9, "lifetime_ps": 73, "percent_of_heat": 1.9}, {"branch": 2, "at": "q = (1/15, −1/9, 0)", "equivalent_wavevectors": 2, "frequency_cm-1": 33, "speed_km_per_s": 3.5, "lifetime_ps": 55, "percent_of_heat": 1.8}, {"branch": 1, "at": "q = (1/15, 0, 0)", "equivalent_wavevectors": 2, "frequency_cm-1": 17, "speed_km_per_s": 2.8, "lifetime_ps": 81, "percent_of_heat": 1.7}, {"branch": 3, "at": "q = (0, 0, 1/7)", "equivalent_wavevectors": 2, "frequency_cm-1": 38, "speed_km_per_s": 5.7, "lifetime_ps": 18, "percent_of_heat": 1.7}], "heat_capacity_weighted_anharmonic_linewidth_percent_of_frequency": 4.9, "cubic_forces_at_classical_thermal_displacements_percent_of_harmonic": 20, "four_phonon_percent_of_heat_carrying_phonons_scattering": 10, "tunnelling_percent_of_conductivity": 11}, "ground_state": {"method": "r²SCAN", "program": "dft", "energy_above_hull_meV_per_atom": 0, "magnetic_order": "none"}, "notes_on_the_results": {"notes": ["The direction of the lowest principal value lies 14° from the normal to a and b.", "The conductivity would be 11% higher without four-phonon scattering, and unchanged in the relaxation-time approximation.", "Our own correction for the longest sound waves, which phono3py's mesh samples poorly, gives 15% of the conductivity.", "The grains' walls are taken to scatter every phonon. The conductivity in grains includes 0.49 W/(m K) of tunnelling, which was calculated again with the walls' scattering added to the modes' widths. The values by axis within one grain include tunnelling.", "Tunnelling isn't calculated again for the mean values without four-phonon scattering and with one isotope of each element, but is held at 0.49 W/(m K).", "By the fitted force constants, the lowest optical mode at Γ is 100 cm⁻¹, with 62% of its kinetic energy on Y (57% on Y1), 20% on Au and 18% on O (11% on O2); and the lowest mode of the waves that double the cell, at q = (1/2, 0, 1/2), is 58 cm⁻¹, with 84% of its kinetic energy on Y (80% on Y1) and 16% on O. A mode can be low because its atoms are heavy, so these shares needn't show which atom is held most loosely.", "At 600 K its phonons are strongly damped. Heat then also shifts their frequencies, which is left out, and can change the value by a third or more.", "A separate calculation of its harmonic spectrum, by frozen waves, found no imaginary mode at its own wavevectors."]}, "run_times": {"this_property": ["Drawing of randomly displaced supercells: 1 s on 4 vCPUs (AMD EPYC).", "r²SCAN single point, 140 runs: from 6 s (30 atoms, 2×2×2 k-mesh) to 31 s (50 atoms, 2×2×2 k-mesh) on 4 vCPUs (AMD EPYC), summing to 37 min.", "r²SCAN single point, 6 runs (50 atoms): from 9 s (10 k-points) to 12 s (12 k-points) on 16 vCPUs (AMD EPYC), summing to 62 s.", "r²SCAN DFPT permittivity and Born charges with their ground state (10 atoms, 108 k-points, further k-points of its own for the field's response): 14 s on 16 vCPUs (AMD EPYC).", "phono3py and FourPhonon, phonon Boltzmann transport with three-phonon scattering and randomly sampled four-phonon processes, after a fit of force constants to given forces (10 atoms, 945 three-phonon q-points): 7.5 min on 16 vCPUs (AMD EPYC).", "Together these used 4.8 vCPU-hours."]}}